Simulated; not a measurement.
{"formula": "RbMnUS3", "space_group": "Cmcm", "property": "band gap", "method": {"name": "HSE06, without phonons or spin–orbit coupling", "program": "dft", "known_error": "In our tests HSE06 and r²SCAN disagreed on which magnets are half-metals, as on Co₂MnSi and Co₂FeSi, and we have no test of one spin's gap against measurement."}, "notes": ["HSE06 exaggerates a metal's splitting of the spins, and can make a half-metal of one that really has no such gap, or no moments.", "The calculation keeps the crystal's symmetry, so it could miss a gap that needs orbitals or charges to order, or atoms to pair.", "The remaining notes are on the crystal's structure and ground state.", "A partly filled 5f shell has several states in r²SCAN, and a calculation can end in one that is up to 0.1 eV per atom above the lowest, with another gap and another ranking of the magnetic orders.", "The ground state's moments on uranium are the spins alone, without the orbital moments that spin–orbit coupling brings. The real moments on uranium, and their order, may be quite different, or they may vanish.", "r²SCAN puts the filled 5f levels of uranium too high and the empty ones too low, which can close a gap, and then makes its magnetic order unreliable.", "Without a U, r²SCAN+rVV10 can turn an insulating sulfide or selenide with moments into a metal, as r²SCAN did GaV₄S₈ in our tests, though most such metals had no gap in HSE06 either.", "r²SCAN+rVV10 can give a metal moments that are too large, or that the real one lacks, and can choose the wrong order."], "caution": "The crystal's structure or ground state is in some doubt; see the notes after the results.", "values": {"band_gap_eV": 0.0, "gap_of_one_spin_eV": 3.51}, "structure": {"cell": {"a": 4.016, "b": 14.501, "c": 10.635}, "sites": [["Rb", "4c", 0, 0.2629, 0.25], ["Mn", "4c", 0, 0.5404, 0.25], ["U", "4a", 0, 0, 0], ["S", "4c", 0, 0.9463, 0.25], ["S", "8f", 0, 0.3754, 0.5613]], "relaxed_in": "r²SCAN+rVV10", "starting_structure": "a calculated one from the Alexandria database"}, "ground_state": {"method": "r²SCAN+rVV10", "program": "dft", "energy_above_hull_meV_per_atom": 14, "band_gap_eV": 0.0, "band_gap_with_spin_orbit_eV": 0.0, "magnetic_order": "ferrimagnetic", "kind_of_order_is_decided_in_this_method": false}, "notes_on_the_results": {"notes": ["It is a half-metal in HSE06: the majority spin has a gap of 3.51 eV, with the Fermi level about 2.2 eV above the gap's lower edge.", "In r²SCAN+rVV10 it is a half-metal too.", "The remaining notes are on the crystal's structure and ground state.", "The magnetic order is undecided, since the lowest states are too close to rank with confidence."]}, "run_times": {"this_property": ["HSE06 single point with band energies (12 atoms, 81 k-points, bands at 10 k-points, spin-polarised): 12 min on 16 vCPUs (Intel Xeon).", "HSE06 single point with band energies, 3 runs (12 atoms, 81 k-points, bands at 10 k-points, spin-polarised): 6.1 to 7.0 min each on 32 vCPUs (Intel Xeon), summing to 20 min.", "PBEsol+U single point, 3 runs (12 atoms, 10 k-points, spin-polarised): 12 s to 2.0 min each on 4 vCPUs (Intel Xeon), summing to 2.6 min.", "PBEsol+U search for the lowest filling of the orbitals (12 atoms, 10 k-points, spin-polarised, light settings): 2.0 min on 4 vCPUs (Intel Xeon).", "Together these used 14 vCPU-hours."]}}